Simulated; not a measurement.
{"material": "amorphous Al₇₅La₂₅ oxynitride with 11% N", "family": "amorphous high-κ oxides", "design": {"base": "Al", "second": "La", "second_percent": 25, "third": null, "third_percent": 0, "fourth": null, "fourth_percent": 0, "nitrogen": 11}, "nominal_atomic_percent": {"Al": 30.97, "La": 10.32, "N": 6.46, "O": 52.25}, "method": "One cell of this glass, which learned potentials quenched from the melt and DFT then relaxed. One cell's values scatter about the glass's. Springs kept the hot anions from pairing. So fast a quench leaves more disorder than a real glass has, and the composition may really crystallise or unmix. VASP then calculated the cells in r²SCAN+rVV10 at one k-point, without spin. A cell counts as relaxed if no force is over 0.15 eV/Å. A learned potential proposes how the ions follow a strain or a field, and directions in which it slides are pinned. That can leave one cell's modulus a fifth too high. The moduli are Voigt's averages, an upper bound. Neighbours are counted within 1.32 times the cation's usual distance to its three nearest anions, and their means are over the cations. The mean bond length averages each kind of bond's median. The formation energy is from the elements' crystals and molecules, whose runs had their own cutoff and k-meshes, with no correction. The electrons' responses are plain r²SCAN's. The spectrum is of independent electrons on a finer mesh, with the empty bands raised by HSE06's shift. Tauc's line is fitted where α is 30,000 to 200,000 per cm, and no gap is given where it ends well below the cells' lowest transitions. The index is at 633 nm, from ε∞ in a finite field, with that spectrum's dispersion.", "check_against_measurements": {"summary": "Against measurements on dense films and bulk glasses of oxides and oxynitrides, this method's mean error, and its root-mean-square error in a change, were: density 1% low and 5% (45 cases); Young's modulus 18% low and 21% (29 cases); index 1% high and 3% (34 cases); dielectric constant κ 3% low and 37% (76 cases); Tauc gap 13% low and 23% (31 cases, and 1 with no value). Over amorphous materials of all sorts, they were 1% high and 2% for 50 bond lengths, and 1% high and 13% for 53 coordination numbers. No formation energy or thermal conductivity was compared.", "properties": {"density": {"bar": "met", "least_change_taken_as_resolved": "12%"}, "Young's modulus": {"bar": "missed, with an error in a change of 21% (23% among films), against a bar of 11% and 64% for predicting no change", "least_change_taken_as_resolved": "26%"}, "refractive index": {"bar": "missed, with an error in a change of 4.1% among films, against a bar of 3.5% and 19% for predicting no change", "least_change_taken_as_resolved": "7%"}, "dielectric constant κ": {"bar": "missed, with an error in a change of 37% (45% among films), against a bar of 15% and 90% for predicting no change", "least_change_taken_as_resolved": "57%"}, "Tauc gap": {"bar": "missed, with an error in a change of 23%, against a bar of 9% and 39% for predicting no change", "least_change_taken_as_resolved": "26%"}, "mean bond length": {"bar": "missed, with an error in a change of 2.7% among films, against a bar of 2% and 22% for predicting no change", "least_change_taken_as_resolved": "4%"}, "mean coordination number": {"bar": "missed, with an error in a change of 13% (15% among films), against a bar of 10% and 69% for predicting no change", "least_change_taken_as_resolved": "17%"}}}, "atoms_in_the_cell": {"Al": 31, "La": 10, "N": 7, "O": 51}, "density_g_per_cm3": 4.149, "youngs_modulus_gpa": 124.669, "mean_coordination": 4.878, "mean_bond_length_angstrom": 2.042, "formation_energy_ev_per_atom": -3.116, "static_dielectric_constant": 12.03, "refractive_index": 1.842, "tauc_gap_ev": 5.072, "bulk_modulus_gpa": 113.285, "shear_modulus_gpa": 47.346, "electronic_dielectric_constant": 3.319, "hse06_gap_between_levels_at_gamma_ev": 4.483, "failures": [], "structure_from_the_learned_potential": {"cubic_cell_side_angstrom": 10.787, "positions_angstrom": {"Al": [[0.471, 8.9, 10.431], [6.544, 7.902, 1.591], [1.564, 3.178, 8.643], [9.962, 4.989, 4.915], [9.961, 4.987, 1.986], [3.823, 5.063, 7.781], [7.21, 9.032, 9.833], [8.406, 2.268, 6.07], [5.388, 3.484, 0.626], [5.058, 9.023, 4.481], [6.874, 7.648, 6.594], [0.936, 5.788, 7.008], [0.722, 2.728, 5.803], [3.613, 0.928, 0.084], [9.083, 7.191, 0.4], [9.343, 1.701, 2.941], [4.804, 10.5, 2.512], [4.834, 4.182, 4.9], [8.886, 10.03, 1.559], [9.766, 7.919, 8.253], [7.041, 4.774, 6.634], [2.887, 8.648, 1.401], [4.543, 5.758, 2.339], [6.051, 6.048, 9.561], [6.313, 10.473, 6.816], [3.77, 7.554, 6.625], [8.029, 3.856, 0.699], [6.478, 2.464, 3.456], [6.803, 1.037, 0.912], [3.936, 1.117, 5.182], [7.304, 5.683, 3.833]], "La": [[9.01, 9.89, 5.408], [9.241, 4.421, 8.766], [1.916, 5.928, 10.741], [5.323, 2.182, 8.416], [1.3, 10.52, 3.614], [1.58, 10.628, 7.445], [10.681, 1.74, 0.158], [1.947, 6.768, 4.067], [4.257, 8.97, 9.357], [2.184, 3.196, 2.706]], "N": [[3.809, 10.165, 1.056], [3.905, 10.482, 4.102], [6.181, 7.644, 10.561], [2.681, 6.09, 6.827], [5.324, 1.786, 10.786], [8.931, 5.431, 0.529], [6.475, 9.153, 5.594]], "O": [[3.096, 8.956, 7.387], [0.809, 1.629, 8.761], [0.028, 7.353, 0.324], [8.083, 2.068, 4.219], [5.115, 4.49, 6.607], [9.393, 3.329, 1.975], [4.714, 2.499, 4.339], [4.082, 4.376, 1.337], [7.06, 6.25, 5.487], [0.119, 6.312, 5.53], [10.65, 6.386, 8.273], [3.79, 5.095, 3.839], [3.264, 3.462, 8.352], [7.231, 5.741, 8.158], [8.726, 8.126, 9.688], [3.524, 7.006, 1.714], [4.279, 5.801, 9.318], [9.469, 10.479, 3.232], [0.949, 5.193, 2.094], [7.745, 0.667, 6.582], [0.163, 9.162, 8.698], [0.49, 3.874, 4.488], [2.192, 8.431, 10.544], [0.769, 3.936, 7.183], [10.414, 10.12, 0.577], [2.352, 1.963, 0.785], [0.566, 9.65, 5.526], [8.526, 1.075, 1.465], [6.484, 4.167, 4.252], [6.245, 6.322, 2.539], [9.056, 5.565, 3.488], [8.348, 8.226, 1.689], [10.129, 1.685, 6.012], [6.727, 3.248, 1.819], [8.577, 8.115, 7.008], [0.352, 1.69, 2.72], [6.433, 4.482, 10.413], [8.623, 2.789, 10.182], [3.46, 0.452, 9.167], [6.077, 0.918, 2.566], [7.29, 10.167, 0.394], [6.393, 9.928, 8.533], [8.834, 4.271, 6.034], [7.253, 3.085, 7.273], [4.888, 0.767, 6.619], [0.779, 4.073, 9.932], [5.691, 8.93, 2.765], [2.216, 1.739, 5.468], [3.961, 7.714, 4.882], [5.328, 7.406, 7.469], [1.649, 8.535, 2.637]]}}, "structure_relaxed_by_dft": {"cubic_cell_side_angstrom": 10.791, "positions_angstrom": {"Al": [[0.474, 8.902, 10.434], [6.541, 7.898, 1.594], [1.573, 3.165, 8.645], [9.965, 4.997, 4.916], [9.956, 5.002, 1.984], [3.837, 5.044, 7.787], [7.217, 9.046, 9.838], [8.406, 2.273, 6.069], [5.376, 3.492, 0.618], [5.058, 9.021, 4.485], [6.886, 7.647, 6.596], [0.947, 5.779, 7.013], [0.721, 2.727, 5.802], [3.614, 0.926, 0.085], [9.077, 7.199, 0.392], [9.341, 1.72, 2.948], [4.813, 10.495, 2.512], [4.835, 4.189, 4.907], [8.887, 10.046, 1.549], [9.773, 7.917, 8.253], [7.053, 4.779, 6.643], [2.889, 8.649, 1.4], [4.536, 5.76, 2.347], [6.053, 6.056, 9.564], [6.317, 10.469, 6.814], [3.78, 7.539, 6.634], [8.024, 3.862, 0.702], [6.471, 2.468, 3.456], [6.806, 1.053, 0.916], [3.938, 1.121, 5.184], [7.303, 5.687, 3.834]], "La": [[9.007, 9.911, 5.4], [9.243, 4.413, 8.768], [1.919, 5.924, 10.746], [5.357, 2.163, 8.426], [1.305, 10.538, 3.606], [1.582, 10.616, 7.446], [10.689, 1.747, 0.166], [1.94, 6.795, 4.068], [4.26, 8.977, 9.354], [2.177, 3.213, 2.72]], "N": [[3.817, 10.166, 1.055], [3.898, 10.482, 4.099], [6.194, 7.65, 10.566], [2.696, 6.074, 6.836], [5.317, 1.783, 10.789], [8.925, 5.437, 0.521], [6.481, 9.152, 5.592]], "O": [[3.093, 8.939, 7.393], [0.81, 1.618, 8.768], [0.02, 7.357, 0.313], [8.073, 2.072, 4.222], [5.135, 4.487, 6.616], [9.386, 3.343, 1.985], [4.71, 2.504, 4.34], [4.071, 4.378, 1.347], [7.063, 6.249, 5.49], [0.131, 6.312, 5.535], [10.664, 6.385, 8.276], [3.783, 5.103, 3.849], [3.275, 3.44, 8.351], [7.24, 5.746, 8.168], [8.732, 8.141, 9.686], [3.522, 7.013, 1.719], [4.279, 5.788, 9.327], [9.473, 10.48, 3.228], [0.944, 5.196, 2.098], [7.738, 0.675, 6.591], [0.171, 9.158, 8.696], [0.493, 3.88, 4.495], [2.197, 8.436, 10.546], [0.775, 3.928, 7.191], [10.425, 10.133, 0.571], [2.354, 1.95, 0.807], [0.563, 9.655, 5.513], [8.533, 1.084, 1.475], [6.478, 4.171, 4.237], [6.24, 6.319, 2.539], [9.058, 5.581, 3.493], [8.348, 8.24, 1.685], [10.125, 1.694, 6.003], [6.722, 3.23, 1.805], [8.586, 8.123, 7.004], [0.344, 1.699, 2.732], [6.431, 4.488, 10.418], [8.625, 2.79, 10.19], [3.452, 0.438, 9.174], [6.076, 0.921, 2.572], [7.302, 10.188, 0.387], [6.401, 9.955, 8.54], [8.836, 4.274, 6.032], [7.269, 3.09, 7.283], [4.888, 0.757, 6.62], [0.8, 4.063, 9.941], [5.688, 8.926, 2.768], [2.218, 1.739, 5.474], [3.959, 7.716, 4.892], [5.34, 7.417, 7.477], [1.635, 8.545, 2.62]]}}, "run_times": ["melt and quench on the learned potential PET-MAD-S 1.6 (with VASP's single points, to correct its pressure), 6 runs (97 to 104 atoms): 4,636 to 6,565 s each on 4 vCPUs (AMD EPYC).", "r²SCAN+rVV10 relaxation in VASP, 6 runs (97 to 104 atoms): 419 to 1,112 s each on 16 vCPUs (AMD EPYC).", "r²SCAN response to a field in VASP, 4 runs (97 to 99 atoms): 1,559 to 2,172 s each on 16 vCPUs (AMD EPYC).", "r²SCAN+rVV10 force constants in VASP, 4 runs (97 to 99 atoms): 809 to 1,586 s each on 16 vCPUs (AMD EPYC).", "r²SCAN+rVV10 elastic constants in VASP, 6 runs (97 to 104 atoms): 802 to 1,456 s each on 16 vCPUs (AMD EPYC, Intel Xeon).", "HSE06 levels in VASP, 4 runs (97 to 99 atoms): 167 to 369 s each on 16 vCPUs (AMD EPYC).", "r²SCAN optical spectrum in VASP, 4 runs (97 to 99 atoms): 747 to 1,048 s each on 16 vCPUs (AMD EPYC)."]}